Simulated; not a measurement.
{"formula": "Ba4CdIn", "space_group": "P4/mmm", "property": "orbital make-up of the electronic states", "method": {"name": "r²SCAN, with Löwdin's projections of the states", "program": "our DFT code", "known_error": "In our tests on 61 crystals, our DFT code and VASP agreed within 0.05 eV on a centre and 1 point on a share nine times in ten, but another choice of orbitals often changes a share by 10 to 60% of itself, and typically moves a centre by 0.1 eV, or by 0.3 for an early metal's d and 0.7 for a metal's p."}, "notes": ["Our DFT code projects the states on free atoms' orbitals, made orthogonal by Löwdin's method, and our own script averages over energy, so counts and shares are approximate."], "caution": "The crystal's structure or ground state is in some doubt; see the notes after the results.", "values": {"filled_shells": null, "shares_at_the_fermi_level_percent": null}, "structure": {"cell": {"a": 4.285, "c": 15.685}, "sites": [["Ba", "2g", 0, 0, 0.3718], ["Ba", "2h", 0.5, 0.5, 0.1278], ["Cd", "1a", 0, 0, 0], ["In", "1d", 0.5, 0.5, 0.5]], "relaxed_in": "r²SCAN", "starting_structure": "a calculated one from the Open Quantum Materials Database"}, "ground_state": {"method": "r²SCAN", "program": "our DFT code", "energy_above_hull_meV_per_atom": 14, "magnetic_order": "ferromagnetic", "kind_of_order_is_decided_in_this_method": false}, "notes_on_the_results": {"notes": ["A run for this analysis departs from the ground state's: a moment differs by 0.30 μB. So one of the two isn't converged, or they are in different states. For that reason its figures, which follow, don't count as the crystal's values. Filled states per atom, of the shells that this analysis covers, with their centre, and in brackets their mean energies around the 10% and the 90% mark: Ba 5p, 6.0 electrons at −14.50 eV (−14.76 to −14.24); Cd 4d, 10.0 electrons at −8.89 eV (−8.93 to −8.83); In 5s, 1.7 electrons at −5.00 eV (−5.59 to −3.25); In 5p, 3.0 electrons at −0.95 eV (−4.03 to −0.22). Energies are from the Fermi level, and states are counted down to −17 eV. A shell may have gaps between its marks, and a little weight in a distant band can pull either one far out.", "A run for this analysis departs from the ground state's: a moment differs by 0.30 μB. So one of the two isn't converged, or they are in different states. For that reason its figures, which follow, don't count as the crystal's values. States at the Fermi level, per eV and per atom of each element: Ba 5d 0.602, Cd 4d 0.007, In 5s 0.034 and In 5p 0.580. So the states there are 64% Ba 5d, 1% In 5s, 15% In 5p and 20% in other orbitals. The d shell of Ba is wide enough to take in part of its neighbours' states, so its share can be too high. All the states, of both spins, per eV and atom: 0.628 at the Fermi level. Below it they average 0.932 over 0.3 eV and 0.903 over 1.5 eV, and above it 0.676 and 1.235. Within 1.5 eV of the Fermi level, and averaged over about 0.1 eV, that density is highest (2.03) at +1.35 eV. It is lowest (0.49) at the lower end of that range.", "The remaining notes are on the crystal's structure and ground state.", "The magnetic order is undecided, since no order with opposed spins was tried. DFT often gives a metal weak moments that the real one lacks, so this one's may not be real."]}, "run_times": {"this_property": ["Our DFT code, r²SCAN single point with density of states, 8 runs (6 atoms, 1,125-point k-mesh for the density of states, spin-polarised): from 21 s (192 k-points) to 40 s (676 k-points) on 16 vCPUs (AMD EPYC), summing to 4.2 min.", "Of these, the runs added for the analysis of the shells (methods run: r²SCAN) used 31 vCPU-minutes.", "Of these, the runs added for the analysis of the Fermi level (methods run: r²SCAN) used 35 vCPU-minutes.", "A calculation may also rest on runs that weren't added for it."]}}